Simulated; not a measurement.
{"formula": "BaTe", "space_group": "Pm-3m", "property": "phonon spectrum", "method": {"name": "harmonic phonons by finite displacements in r²SCAN+rVV10", "program": "The DFT code for the forces and phonopy 4.13 for the interpolation, with our own scripts for the force constants and sums", "known_error": "In our tests of r²SCAN on insulators without moments, the highest optical frequency at Γ, without any longitudinal shift, was typically 1.3% from the measured one (91 crystals) and the entropy at 298 K 1.2% (62), with nine in ten within about 6 and 4%, but one soft polar mode was 30% too low."}, "notes": ["The force constants are from frozen waves at 14 distinct wavevectors, on a superlattice that is at least 23 Å across.", "The LO–TO splitting is from Born charges and ε∞ found by perturbation theory with r²SCAN.", "The optical frequencies at Γ are without the shift of the longitudinal modes.", "The sums over the modes are given whether or not the crystal survives to each temperature, and leave out anharmonicity and thermal expansion.", "An instability between the calculated wavevectors could be missed, as could a weak one to a uniform strain.", "The Debye temperature is that of a Debye spectrum with the same mean frequency, and can lie far from the usual one, which rests on the sound waves.", "The dispersion's lines are in the reciprocal axes of the conventional cell, and run from Γ up to the wave that doubles the primitive cell. A point with * is interpolated, which is least sure for the lowest branches, and can make a real mode imaginary. At ζ = 0 the longitudinal modes have their shift for that direction.", "The values leave out spin–orbit coupling.", "The remaining notes are on the crystal's structure and ground state.", "A real form can lie above another if it is made at high pressure or temperature. DFT can also misrank two forms, as r²SCAN puts rutile above anatase, and hcp Co above bcc.", "Without spin–orbit coupling, a narrow gap in r²SCAN+rVV10 of a compound of Sb, Te, Hg or Tl can be too wide as well as too narrow."], "structure": {"cell": {"a": 4.211}, "sites": [["Ba", "1a", 0, 0, 0], ["Te", "1b", 0.5, 0.5, 0.5]], "relaxed_in": "r²SCAN+rVV10", "starting_structure": "a calculated one from the Materials Project"}, "values": {"has_imaginary_modes": false, "highest_frequency_cm-1": 133, "optical_frequencies_at_gamma_cm-1": [74, 74, 74], "highest_longitudinal_frequency_at_gamma_cm-1": 133, "frequencies_at_zone_boundary_cm-1": {"M": [30, 38, 71, 71, 101, 101], "X": [41, 41, 61, 61, 109, 117], "R": [82, 82, 82, 93, 93, 93]}, "dispersion_cm-1": {"(ζ, 0, 0)": {"ζ = 0": [0, 0, 0, 74, 74, 133], "ζ = 1/8*": [13, 13, 38, 73, 73, 133], "ζ = 1/4": [26, 26, 69, 69, 70, 131], "ζ = 3/8*": [36, 36, 65, 65, 94, 125], "ζ = 1/2": [41, 41, 61, 61, 109, 117]}, "(ζ, ζ, 0)": {"ζ = 0": [0, 0, 0, 74, 74, 133], "ζ = 1/8*": [16, 34, 43, 71, 81, 127], "ζ = 1/4": [28, 55, 63, 77, 91, 108], "ζ = 3/8*": [31, 49, 67, 82, 98, 99], "ζ = 1/2": [30, 38, 71, 71, 101, 101]}, "(ζ, ζ, ζ)": {"ζ = 0": [0, 0, 0, 74, 74, 133], "ζ = 1/8": [35, 35, 46, 79, 79, 121], "ζ = 1/4": [59, 59, 74, 88, 88, 94], "ζ = 3/8": [75, 76, 76, 92, 92, 92], "ζ = 1/2": [82, 82, 82, 93, 93, 93]}}, "density_of_states": {"bin_width_cm-1": 10, "percent_of_modes": [0, 1, 2, 7, 8, 9, 15, 19, 11, 16, 7, 3, 2, 0]}, "mean_frequency_cm-1": 74, "mean_frequency_by_element_cm-1": {"Ba": 68, "Te": 80}, "debye_temperature_of_the_mean_frequency_K": 142, "widest_gap_cm-1": 0, "zero_point_energy_meV_per_atom": 13.7, "vibrational_free_energy_meV_per_atom": {"50 K": 12, "100 K": 1, "200 K": -35, "298 K": -84, "600 K": -277, "1000 K": -595}, "vibrational_entropy_J_per_K_mol_atoms": {"50 K": 12.1, "100 K": 26.1, "200 K": 42.5, "298 K": 52.3, "600 K": 69.6, "1000 K": 82.4}, "isochoric_heat_capacity_J_per_K_mol_atoms": {"50 K": 17.2, "100 K": 22.6, "200 K": 24.3, "298 K": 24.7, "600 K": 24.9, "1000 K": 24.9}, "isochoric_specific_heat_at_298_K_J_per_g_K": 0.186, "mean_on_site_force_constant_N_per_m": {"Ba": 42, "Te": 51}, "rms_displacement_along_one_axis_at_298_K_Å": {"Ba": 0.137, "Te": 0.116}, "rms_displacement_along_one_axis_at_0_K_Å": {"Ba": 0.046, "Te": 0.043}}, "measured": ["Measured on BaTe (Fm-3m): standard entropy 99.6 J/(mol K) (298 K)."], "ground_state": {"method": "r²SCAN+rVV10", "program": "dft", "energy_above_hull_meV_per_atom": 140, "magnetic_order": "none"}, "notes_on_the_results": {"notes": ["The zone's boundary is listed only where a wave doubles the cell. The softest mode there has 100% of its kinetic energy on Ba. Ba moves furthest.", "The spectrum has no gap wider than 6 cm⁻¹.", "The remaining notes are on the crystal's structure and ground state.", "The crystal lies 140 meV per atom above another structure of this formula, a measured one (COD 9008602) in space group Fm-3m."]}, "run_times": {"this_property": ["r²SCAN+rVV10 single point, 6 runs: from 6 s (2 atoms, 8×8×8 k-mesh) to 24 s (4 atoms, 256 k-points) on 4 vCPUs (AMD EPYC), summing to 1.8 min.", "r²SCAN+rVV10 single point, 13 runs: from 8 s (8 atoms, 128 k-points) to 30 s (16 atoms, 64 k-points) on 16 vCPUs (AMD EPYC), summing to 3.8 min.", "r²SCAN DFPT permittivity and Born charges with their ground state (2 atoms, 500 k-points, further k-points of its own for the field's response): 26 s on 4 vCPUs (AMD EPYC).", "phonopy, phonon spectrum and thermal properties from given force constants (2 atoms): 2 s on 4 vCPUs (Intel Xeon).", "phonopy, phonon density of states from given force constants (2 atoms): 3 s on 4 vCPUs (Intel Xeon).", "phonopy, phonon dispersion from given force constants (2 atoms): 3 s on 4 vCPUs (Intel Xeon).", "Together these used 69 vCPU-minutes."]}}